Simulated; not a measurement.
{"formula": "SrIr4Sn6", "space_group": "I-42m", "property": "Mössbauer parameters", "of": {"nucleus": "119Sn"}, "method": {"name": "r²SCAN", "program": "dft", "known_error": "In our tests its isomer shifts missed 27 measured ones by 0.12 mm/s on average, and its splittings were typically a quarter off, and too large for tin(II)."}, "notes": ["The parameters are for atoms at rest. Velocities are for the γ ray of 23.87 keV. The splitting has the sign of eQVzz, for the excited level's tabulated quadrupole moment Q of −132 mb (Stone, IAEA, INDC(NDS)-0833, 2021). A site's number counts its element's sites in the structure's order.", "The isomer shift is against CaSnO₃ or SnO₂, from the density at the nucleus by a straight line that is fitted to the measured shifts of 27 sites. How well it ranks similar crystals hasn't been tested.", "Spin–orbit coupling is left out, which can move the gradients at and beside Ir and Sn. In our tests it moved some heavy elements' by next to nothing, and Bi's in Bi₂Se₃ by over half."], "structure": {"cell": {"a": 7.044, "c": 9.684}, "sites": [["Sr", "2a", 0, 0, 0], ["Ir", "8i", 0.1793, 0.1793, 0.419], ["Sn", "4c", 0, 0.5, 0], ["Sn", "8i", 0.1694, 0.1694, 0.7002]], "relaxed_in": "r²SCAN", "starting_structure": "a calculated one, made by putting other elements into a structure from the Materials Project or the Crystallography Open Database and relaxing it with the learned potential PET-OMat"}, "values": {"sites": {"Sn1": {"isomer_shift_mm_per_s": 1.73, "quadrupole_splitting_mm_per_s": -2.42, "Vzz_1e21_V_per_m2": 29.1, "asymmetry": 0.14, "Vzz_axis": "along c"}, "Sn2": {"isomer_shift_mm_per_s": 1.79, "quadrupole_splitting_mm_per_s": 1.96, "Vzz_1e21_V_per_m2": -23.6, "asymmetry": 0.05, "Vzz_axis": "towards a neighbouring Ir"}}, "mean_isomer_shift_mm_per_s": 1.77}, "ground_state": {"method": "r²SCAN", "program": "dft", "energy_above_hull_meV_per_atom": 0, "magnetic_order": "none"}, "notes_on_the_results": {"notes": ["By Löwdin's projections, Sn1's valence shell holds 1.38 s and 2.60 p electrons, of which the p orbital along the axis of Vzz holds 0.65 electrons, and the two across it 0.97 each on average; Sn2's valence shell holds 1.40 s and 2.63 p electrons, of which the p orbital along the axis of Vzz holds 1.02 electrons, and the two across it 0.80 each on average. These counts move charge from anions to cations, so they compare only between sites with like neighbours, and to about 0.03 electron. In our tests such counts followed large changes of a gradient, but not always those of about 10%. In a few test crystals an s electron was worth about +3.6 mm/s of shift, and a p electron −0.4."]}, "run_times": {"this_property": ["r²SCAN single point with electric field gradients (11 atoms, 9×9×9 k-mesh): 14 s on 16 vCPUs (AMD EPYC).", "r²SCAN single point with electric field gradients (11 atoms, 7×7×7 k-mesh): 27 s on 4 vCPUs (AMD EPYC).", "r²SCAN single point (11 atoms, 7×7×7 k-mesh): 40 s on 4 vCPUs (AMD EPYC).", "Together these used 8.2 vCPU-minutes."]}}